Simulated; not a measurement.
{"title": "A matched pair for the selective deposition of HfO₂: Hf(NMe₂)₄, with hexyne as the inhibitor, on W(110) and on HfO₂", "precursor": "Hf(NMe₂)₄ [tetrakis(dimethylamido)hafnium]", "inhibitor": "hexyne [3-hexyne]", "co-reactant": "H₂O [water]", "series": ["Selective deposition: Hf(NMe₂)₄ [tetrakis(dimethylamido)hafnium], after hexyne [3-hexyne], on two surfaces. The first is each member in turn, and the second is amorphous HfO₂ with 6.7 OH per nm²", "Selective deposition: Hf(NMe₂)₄ [tetrakis(dimethylamido)hafnium], after each inhibitor, on two surfaces. The first is bare W(110), and the second is amorphous HfO₂ with 6.7 OH per nm²", "Selective deposition: Hf(NMe₂)₄ [tetrakis(dimethylamido)hafnium], after hexyne [3-hexyne], on two surfaces. The first is bare W(110), and the second is each member in turn"], "method": "Plane-wave PAW DFT, on periodic slabs. Learned potentials quenched any glass and proposed the poses and paths, and r²SCAN+rVV10 refined the lowest, so it gives the structures, bond lengths and charges. The other functionals' energies are single points on those structures, with hybrids only where the slab has a gap. A lower pose or path may exist, and only a few sorts of first reaction were searched. On a layer those were up to three sorts at what is left of the surface, and one attack on the inhibitor.", "known_errors": "Such calculations failed our test of whether they predict a measured selectivity. A kinetic rule, which we fixed beforehand, turned their energies into a call of growth on one surface, on the other, or with no selectivity. It was right for 22 of 50 published cases (44%), where always saying “no selectivity” is right for 25. Of the 25 selective cases it got 6 and had 3 backwards, and it called 9 of the other 25 selective. Where all the functionals agreed it was right for 19 of 38. On 24 further cases it got 11, as does that same guess. This tests the slabs, the energies and that rule together, and says nothing of any one energy's accuracy. The simpler comparisons of rates that are given here weren't tested themselves, and neither they nor the methods' agreement should be read as a forecast of whether or where a film grows. Each surface is one small, ideal patch, which is taken to stay as it is. A rate is that of the most reactive site that was found, however scarce, so a face with few such sites can seem as reactive as one with many. Steps, grain boundaries, dirt, later reactions, the precursor's decomposition in the gas and the growth of nuclei are left out, so a ratio of first steps' rates isn't a film's selectivity. This method's transition states missed our check against measurements: r²SCAN+rVV10 put 18 of 19, mostly of small molecules on silicon and metals, lower against the gas than experiments do, and was off by 0.38 eV on average (76% of their mean size, or 3.7 decades in a rate at 250 °C), and rev-vdW-DF2 by 0.30 eV (59%). A second check judged r²SCAN+rVV10's mean errors by pass marks that we fixed beforehand. Its measurements are mostly of small molecules, and its desorptions mostly of weakly bound ones, near 200 K. The 55 free-energy barriers to desorption from metals were 22% off, mostly too high, which passes, but is no better than guessing one value for all (rev-vdW-DF2 was 30% off, mostly too low, and misses). Without Au and Ag r²SCAN+rVV10's error is 32%, which would miss. The 31 on bare oxides and graphite were 18% off, which passes (rev-vdW-DF2 was 29% off, and misses). The 20 prefactors of desorption were 1.5 decades off, mostly too high, which only just passes, but is no better than guessing one value for all. The 16 free-energy barriers to a first reaction on metals were 26% off, mostly too low, which misses (rev-vdW-DF2 was 26% off, mostly too low, and misses). The 14 free-energy barriers to a layer's decomposition on metals were 51% off, mostly too high, which misses, and is no better than guessing one value for all (rev-vdW-DF2 was 50% off, and misses). The worst was four times too high, in a perfect layer that left its fragments no free site, and 3 more layers gave no value. The 10 chances that a precursor reacts at a collision were 4.2 decades off, too high in 8, which misses, and is no better than guessing one value for all (rev-vdW-DF2 was 4.0 decades off, too high in 8, and misses). About half of those references are our estimates from the dose that saturates a face, whereas the calculation is for its best site. The 12 chances that H₂ or CH₄ reacts at a collision with a metal were 1.6 decades off, too high in 12, which passes (rev-vdW-DF2 was 1.0 decades off, too high in 10, and passes). The 43 full layers' densities were 27% off, which misses. On metals the outcome was right for 42 of 43 molecules that react on heating, and 18 of 27 that leave whole, which misses. Another 5 of its slowest cases hadn't ended. No rate was checked for a precursor of Mo, Ru or Hf, on a native oxide, or for any precursor on a layer.", "definitions": "Energies are electronic ones, in eV, with no zero-point term. A binding energy, a top and a reaction energy count from the surface and the molecule apart, and are negative where they lie lower. A reaction's top is its highest saddle, or what stands in for one, and its products may lie higher still. Its barrier is that top above the whole molecule's bound state, as it's given. No barrier was searched between that state and the gas or a path's start, so the desorption barrier is taken as the binding's size. A reaction's values are those of the site where its path was followed, and its product may lie lower at another. A table of the fastest reaction's rates takes each method's own fastest at each temperature. But on a layer each reaction's way in from the gas was followed too, and gives the top where it's the harder step. A layer's loss counts from the intact layer, with any co-reactant apart. It's that of one of the better-held molecules, so a weaker one may go sooner, and the last ones later. A method that has no value for it is given r²SCAN+rVV10's in the fates. Those and the uptakes are a freshly dosed layer's, before any co-reactant. A star marks what is bound to the surface, and ·H a molecule or ligand that has taken up a hydrogen.", "rates": {"about": "Rates are by transition-state theory, from each named method's energies on r²SCAN+rVV10's structures, with a value for each temperature. The spread is the range of the methods' logarithms. rev-vdW-DF2 and optB88-vdW are close kin, so their agreement shows little. Gases are ideal, with their translation, rigid rotation, symmetry number and spin. Calculated vibrations are r²SCAN+rVV10's harmonic ones, of the whole molecule and of the surface's light atoms that it engages. A small imaginary one counts as real, and any under 50 cm⁻¹ is raised to that. Estimated vibrations come from a rule of ours, which turns a gas's rigid motions into soft vibrations and is fitted to calculated ones, so their prefactors are only typical ones. On 919 calculated states, most of them outside that fit, it misses the free energy's thermal part by 12% on average (about 13-fold in a rate at 280 °C), and by far more with bulky ligands, so it's shifted to match a like calculated state where there is one. For a bulky precursor that is bonded or reacting on an insulator's layer, that shift instead comes from fits of ours to how tightly its structure is held, made on about 4,000 calculated states. With each face left out in turn, they miss those states' thermal part by 5% on average (about threefold in a rate at 250 °C). They're less sure in the most crowded states, and at a top that is no saddle. On a conductor's layer the same fits are used, and are less sure, since they were made on insulators. They're corrected there by half of their mean miss on the clean face, for that precursor or else for others. Every site is taken to cover 0.2 nm², to match the calculated one, to ignore its neighbours and to trap each molecule that strikes it while it's empty. Desorption follows from that by detailed balance. “At once” marks a constant over kT/h, about 10¹³ s⁻¹, where this theory fails and no spread is given. A reaction's rate is how fast an unreacted site is converted for good, if that were its only reaction. A product can fall back until its by-product leaves, or until a further step uses it up, which is assumed to take a second. Only the time that a site spends unreacted is counted, so a rate can exceed that step's. A layer's group that leaves as a molecule counts as lost only once it's in the gas. An H atom that splits off an arriving molecule on a metal is assumed not to return. The rate includes the wait for a molecule, so it can't exceed the collisions, and methods that all reach that limit may still differ on the barrier. Tunnelling, other conformers and a weakly bound molecule's free gliding are left out, so the spread isn't the whole error. These are single steps on an ideal face, and not rates of growth.", "celsius": [150, 250, 350], "pressures_Pa": {"precursor": 10, "inhibitor": 100, "co-reactant": 100}}, "surfaces": {"W(110)": {"is": "bare W(110)", "work_function_eV": {"r²SCAN+rVV10": 4.99}}, "HfO₂": {"is": "amorphous HfO₂ with 6.7 OH per nm²", "note": "This is one patch of 1.2 nm² of one glass, whose sites differ from each other and from other patches'.", "slab's_band_edges_from_the_vacuum_eV": {"r²SCAN+rVV10": {"highest_filled": -5.69, "lowest_empty": -1.4}, "HSE06-D3(BJ)": {"highest_filled": -6.39, "lowest_empty": -1.07}}}}, "precursor_on_the_clean_surfaces": {"W(110)": {"cell": "1.13 nm², 64 atoms before the gas, 3×3 k-points and 510 eV", "whole_molecule": {"held_by": "3 bonds between its Hf and the face's W and 3 bonds between its N and the face's W", "shortest_distances_Å": {"its Hf to the face's W": 2.97, "its N to the face's W": 2.3}, "its_most_stretched_bond": "Hf–N, by 7%", "bader_charge_of_the_bound_molecule_e": -0.37, "binding_energy_eV": {"r²SCAN+rVV10": -4.02, "rev-vdW-DF2": -3.41, "optB88-vdW": -3.36, "spread": "0.66 eV (16%)"}, "vibrations": "calculated", "desorption": {"log10_rate_constant_per_second": {"r²SCAN+rVV10": [-23.7, -14.6, -8.5], "rev-vdW-DF2": [-16.6, -8.8, -3.6], "optB88-vdW": [-15.9, -8.3, -3.2], "spread": [7.8, 6.3, 5.3]}}}, "fastest_reaction_by_r²SCAN+rVV10_at_250_C": {"equation": "Hf(NMe₂)₄ → C₈H₂₃HfN₄* + H*, by C–H scission", "sort": "scission of one of its C–H bonds", "lengths_at_its_top_Å": {"C–H, parting": 1.48}, "bader_charge_of_the_gas's_atoms_at_its_end_e": -1.24, "barrier_eV": {"r²SCAN+rVV10": 0.4, "rev-vdW-DF2": 0.37, "optB88-vdW": 0.44, "spread": "0.07 eV (18%)"}, "reaction_energy_eV": {"r²SCAN+rVV10": -4.89, "rev-vdW-DF2": -4.13, "optB88-vdW": -3.96, "spread": "0.93 eV (19%)"}, "vibrations": "calculated"}, "log10_rate_of_the_fastest_reaction_per_site_per_second": {"r²SCAN+rVV10": [4.1, 4.1, 4.0], "rev-vdW-DF2": [4.1, 4.1, 4.0], "optB88-vdW": [4.1, 4.1, 4.0], "spread": [0.0, 0.0, 0.0]}, "other_reactions": [{"equation": "Hf(NMe₂)₄ → Hf(NMe₂)₃* + NMe₂*", "doubts": ["Some of these results are doubtful; see the notes after them."], "r²SCAN+rVV10": {"reaction_energy_eV": -4.24}, "notes_on_the_results": {"doubts": ["At 250 °C its product mostly falls back.", "One of its bonds parts where no saddle was located, so its saddle is that of another stage."]}}]}, "HfO₂": {"cell": "1.19 nm², 105 atoms before the gas, 1×1 k-points and 540 eV", "doubts": ["Some of these results are doubtful; see the notes after them."], "whole_molecule": {"held_by": "1 bond between its Hf and the face's O, 1 bond between its N and the face's Hf and 1 hydrogen bond between its N and the face's H", "shortest_distances_Å": {"its Hf to the face's O": 2.13, "its N to the face's Hf": 2.33, "its N to the face's H": 1.88}, "its_most_stretched_bond": "Hf–N, by 11%", "bader_charge_of_the_bound_molecule_e": 0.07, "binding_energy_eV": {"r²SCAN+rVV10": -2.19, "rev-vdW-DF2": -1.83, "optB88-vdW": -2.14, "HSE06-D3(BJ)": -2.18, "ωB97M-V": -2.24, "spread": "0.41 eV (19%)"}, "vibrations": "calculated", "desorption": {"log10_rate_constant_per_second": {"r²SCAN+rVV10": [-2.5, 2.2, 5.5], "rev-vdW-DF2": [1.7, 5.7, 8.3], "optB88-vdW": [-1.9, 2.7, 5.9], "HSE06-D3(BJ)": [-2.4, 2.3, 5.5], "ωB97M-V": [-3.2, 1.7, 5.0], "spread": [4.9, 4.0, 3.3]}}}, "fastest_reaction_by_r²SCAN+rVV10_at_250_C": {"equation": "O–H* + Hf(NMe₂)₄ → O–Hf(NMe₂)₃* + HNMe₂", "doubts": ["Some of these results are doubtful; see the notes after them."], "sort": "exchange of its NMe₂ with the face's O–H", "lengths_at_its_top_Å": {"O–H, parting": 1.1, "H–N, forming": 1.5, "Hf–O, forming": 2.56}, "barrier_eV": {"r²SCAN+rVV10": 0.13, "rev-vdW-DF2": 0.16, "optB88-vdW": 0.12, "HSE06-D3(BJ)": 0.13, "ωB97M-V": 0.11, "spread": "0.05 eV (38%)"}, "desorption_barrier_of_the_by_product_eV": {"r²SCAN+rVV10": 1.08, "rev-vdW-DF2": 0.94, "optB88-vdW": 1.08, "HSE06-D3(BJ)": 0.92, "ωB97M-V": 1.17, "spread": "0.25 eV (23%)"}, "vibrations": "calculated and estimated", "notes_on_the_results": {"doubts": ["Another proposed path, which might be lower, came to nothing in DFT."]}}, "log10_rate_of_the_fastest_reaction_per_site_per_second": {"r²SCAN+rVV10": [4.1, 4.1, 4.0], "rev-vdW-DF2": [4.1, 4.1, 3.9], "optB88-vdW": [4.1, 4.1, 4.0], "HSE06-D3(BJ)": [4.1, 4.1, 4.0], "ωB97M-V": [4.1, 4.1, 4.0], "spread": [0.0, 0.0, 0.1]}, "other_reactions": [{"equation": "Hf(NMe₂)₄ → HfC₈H₂₄N₄(H)*, with what it took from the face in brackets", "no_result": "DFT followed it, but its top, its product or its rate was unsound, so its values are left out. As calculated it wasn't clearly faster than those that are given, though it might be."}, {"equation": "Hf(NMe₂)₄ → Hf(NMe₂)₃* + NMe₂*", "no_result": "DFT followed it, but its top, its product or its rate was unsound, so its values are left out. As calculated it wasn't clearly faster than those that are given, though it might be."}], "notes_on_the_results": {"doubts": ["The face has rearranged under the bound molecule, in that 1 of its Hf–O bonds parted. The binding includes that, and no barrier to it was searched for."]}}}, "inhibitor_on_the_clean_surfaces": {"W(110)": {"cell": "1.13 nm², 64 atoms before the gas, 3×3 k-points and 510 eV", "whole_molecule": {"held_by": "6 bonds between its C and the face's W", "shortest_distances_Å": {"its C to the face's W": 2.14}, "its_most_stretched_bond": "C–C, by 18%", "bader_charge_of_the_bound_molecule_e": -1.23, "binding_energy_eV": {"r²SCAN+rVV10": -5.03, "rev-vdW-DF2": -4.49, "optB88-vdW": -4.3, "spread": "0.73 eV (15%)"}, "vibrations": "calculated", "desorption": {"log10_prefactor_per_second_at_250_C": 19.1, "log10_rate_constant_per_second": {"r²SCAN+rVV10": [-40.7, -29.2, -21.5], "rev-vdW-DF2": [-34.2, -24.0, -17.1], "optB88-vdW": [-31.9, -22.2, -15.6], "spread": [8.8, 7.0, 5.9]}}}, "fastest_reaction_by_r²SCAN+rVV10_at_250_C": {"equation": "hexyne → C₆H₉* + H*, by C–H scission", "doubts": ["Some of these results are doubtful; see the notes after them."], "sort": "scission of one of its C–H bonds", "lengths_at_its_top_Å": {"C–H, parting": 1.64}, "bader_charge_of_the_gas's_atoms_at_its_end_e": -1.89, "barrier_eV": {"r²SCAN+rVV10": 0.53, "rev-vdW-DF2": 0.49, "optB88-vdW": 0.55, "spread": "0.06 eV (11%)"}, "top_eV": {"r²SCAN+rVV10": -4.5, "rev-vdW-DF2": -3.99, "optB88-vdW": -3.75, "spread": "0.75 eV (17%)"}, "reaction_energy_eV": {"r²SCAN+rVV10": -5.15, "rev-vdW-DF2": -4.57, "optB88-vdW": -4.35, "spread": "0.80 eV (16%)"}, "vibrations": "calculated", "log10_prefactor_per_second_at_250_C": 13.4, "notes_on_the_results": {"doubts": ["By r²SCAN+rVV10 at 250 °C its H could return within a second, so its rate holds only if that H is carried off.", "Its reaction energy is that of a lower form of the product, to which no way was calculated."]}}, "log10_rate_of_the_fastest_reaction_per_site_per_second": {"r²SCAN+rVV10": [5.5, 5.4, 5.4], "rev-vdW-DF2": [5.5, 5.4, 5.4], "optB88-vdW": [5.5, 5.4, 5.4], "spread": [0.0, 0.0, 0.0]}}, "HfO₂": {"cell": "1.19 nm², 105 atoms before the gas, 1×1 k-points and 540 eV", "whole_molecule": {"held_by": "no bond or hydrogen bond, going by distances", "shortest_distances_Å": {"its C to the face's Hf": 2.91}, "bader_charge_of_the_bound_molecule_e": 0.02, "binding_energy_eV": {"r²SCAN+rVV10": -0.95, "rev-vdW-DF2": -0.77, "optB88-vdW": -1.01, "HSE06-D3(BJ)": -1.05, "ωB97M-V": -1.04, "spread": "0.28 eV (29%)"}, "vibrations": "calculated", "desorption": {"log10_prefactor_per_second_at_250_C": 17.0, "log10_rate_constant_per_second": {"r²SCAN+rVV10": [6.9, 8.8, 10.1], "rev-vdW-DF2": [9.0, 10.6, 11.6], "optB88-vdW": [6.2, 8.3, 9.6], "HSE06-D3(BJ)": [5.7, 7.9, 9.3], "ωB97M-V": [5.9, 8.0, 9.4], "spread": [3.3, 2.7, 2.3]}}}, "fastest_reaction_by_r²SCAN+rVV10_at_250_C": {"equation": "O–H* + hexyne → O–(hexyne·H)*", "doubts": ["Some of these results are doubtful; see the notes after them."], "sort": "addition of the face's O–H across its C≡C bond", "lengths_at_its_top_Å": {"O–H, parting": 0.99, "O–H, forming": 1.73, "O–C, forming": 2.08}, "bader_charge_of_the_gas's_atoms_at_its_end_e": 0.55, "barrier_eV": {"r²SCAN+rVV10": 1.72, "rev-vdW-DF2": 1.65, "optB88-vdW": 1.7, "HSE06-D3(BJ)": 1.89, "ωB97M-V": 1.97, "spread": "0.32 eV (19%)"}, "top_eV": {"r²SCAN+rVV10": 0.77, "rev-vdW-DF2": 0.88, "optB88-vdW": 0.69, "HSE06-D3(BJ)": 0.84, "ωB97M-V": 0.93, "spread": "0.24 eV (31%)"}, "reaction_energy_eV": {"r²SCAN+rVV10": -1.93, "rev-vdW-DF2": -1.78, "optB88-vdW": -1.92, "HSE06-D3(BJ)": -2.05, "ωB97M-V": -1.83, "spread": "0.27 eV (14%)"}, "vibrations": "calculated", "log10_prefactor_per_second_at_250_C": 10.8, "notes_on_the_results": {"doubts": ["Its top is that of an earlier step, on the one way that DFT traced back from its path's start, and another way might be lower."]}}, "log10_rate_of_the_fastest_reaction_per_site_per_second": {"r²SCAN+rVV10": [-10.8, -8.9, -7.6], "rev-vdW-DF2": [-12.0, -9.9, -8.5], "optB88-vdW": [-9.8, -8.1, -6.9], "HSE06-D3(BJ)": [-11.8, -9.6, -8.2], "ωB97M-V": [-12.8, -10.4, -8.9], "spread": [3.0, 2.3, 2.0]}}}, "inhibitor_layers": {"W(110)": {"form": "a layer of C₆H₉ from hexyne, held by C–W bonds (hexyne → C₆H₉* + ½ H₂)", "molecules_in_the_cell": 5, "molecules_per_nm2": 3.4, "height_Å": 4.8, "bonds_to_the_face": {"C–W": {"for_each_molecule": 7.0, "mean_Å": 2.26}}, "share_of_the_face_hidden_from_above": 0.96, "widest_opening_from_above_Å": 1.0, "widest_opening_with_one_missing_Å": 3.5, "energy_of_adding_the_first_eV": {"r²SCAN+rVV10": -4.07, "rev-vdW-DF2": -3.72, "optB88-vdW": -3.58, "spread": "0.49 eV (12%)"}, "loss_by_H₂O": {"equation": "C₆H₉* + H₂O → hexyne + OH*", "doubts": ["Some of these results are doubtful; see the notes after them."], "top_eV": {"rev-vdW-DF2": -0.11, "optB88-vdW": -0.09}, "note": "In r²SCAN+rVV10 its top is crossed far faster than this, and the rate is set by the escape of what leaves.", "reaction_energy_with_the_by_product_adsorbed_eV": {"rev-vdW-DF2": -1.01, "optB88-vdW": -1.09}, "reaction_energy_with_the_by_product_in_the_gas_eV": {"r²SCAN+rVV10": 2.38, "rev-vdW-DF2": 2.11, "optB88-vdW": 1.95, "spread": "0.43 eV (18%)"}, "vibrations": "calculated", "log10_rate_per_molecule_per_second": {"rev-vdW-DF2": [-16.5, -11.5, -8.2], "optB88-vdW": [-15.2, -10.1, -7.0]}, "notes_on_the_results": {"doubts": ["The layer is crowded, in that its weakest molecule gains 1.1 eV less than a lone one in r²SCAN+rVV10. Any one molecule's loss can relieve that, so a fast loss may only thin the layer."]}}}, "HfO₂": {"no_layer": "No layer was built, since by r²SCAN+rVV10 the whole molecule leaves within a second even at 100 °C, and no reaction that was found would leave a lasting product within an hour at 1 kPa and up to 400 °C."}}, "precursor_on_a_full_layer": {"W(110)": {"cell": "1.48 nm², with 159 atoms in the slab and its layer, 2×2 k-points and a cutoff of 510 eV", "not_searched": ["No attack on the inhibitor was searched, since none of the usual sorts suits it and this precursor."], "whole_molecule": {"held_by": "no bond or hydrogen bond, going by distances", "shortest_distances_Å": {"its H to an inhibitor's H": 2.26}, "height_of_its_Hf_above_the_undisturbed_layer's_highest_heavy_atom_Å": 3.5, "bader_charge_of_the_bound_molecule_e": 0.02, "binding_energy_eV": {"r²SCAN+rVV10": -0.74, "rev-vdW-DF2": -0.62, "optB88-vdW": -0.92, "spread": "0.30 eV (41%)"}, "vibrations": "estimated", "desorption": {"log10_rate_constant_per_second": {"r²SCAN+rVV10": [11.6, "at once", "at once"], "rev-vdW-DF2": ["at once", "at once", "at once"], "optB88-vdW": [9.5, 11.4, 12.6]}}}, "fastest_reaction_by_r²SCAN+rVV10_at_250_C": {"equation": "Hf(NMe₂)₄ → C₈H₂₃HfN₄* + H*, by C–H scission", "doubts": ["Some of these results are doubtful; see the notes after them."], "sort": "scission of one of its C–H bonds", "lengths_at_its_top_Å": {"C–H, parting": 1.83}, "barrier_eV": {"r²SCAN+rVV10": 1.79, "rev-vdW-DF2": 1.81, "optB88-vdW": 1.8, "spread": "0.02 eV (1%)"}, "top_eV": {"r²SCAN+rVV10": 1.05, "rev-vdW-DF2": 1.19, "optB88-vdW": 0.89, "spread": "0.30 eV (29%)"}, "reaction_energy_eV": {"r²SCAN+rVV10": 0.12, "rev-vdW-DF2": 0.27, "optB88-vdW": 0.02, "spread": "0.25 eV (208%)"}, "vibrations": "estimated", "log10_prefactor_per_second_at_250_C": 11.0, "notes_on_the_results": {"doubts": ["By r²SCAN+rVV10 at 250 °C its H could return within a second, so its rate holds only if that H is carried off.", "Its saddle wasn't followed down to the reactants and the products.", "Its product has a HfC₈H₂₃N₄ with no bond to the face or the layer. Whether that would stay wasn't calculated."]}}, "log10_rate_of_the_fastest_reaction_per_site_per_second": {"r²SCAN+rVV10": [-15.5, -13.3, -11.9], "rev-vdW-DF2": [-17.1, -14.6, -13.0], "optB88-vdW": [-13.5, -11.8, -10.5], "spread": [3.6, 2.8, 2.5]}}}, "precursor_on_a_layer_with_one_molecule_missing": {"W(110)": {"cell": "1.48 nm², with 144 atoms in the slab and its layer, 2×2 k-points and a cutoff of 510 eV", "not_searched": ["No attack on the inhibitor was searched, since none of the usual sorts suits it and this precursor."], "whole_molecule": {"held_by": "no bond or hydrogen bond, going by distances", "shortest_distances_Å": {"its H to the face's W": 3.13}, "height_of_its_Hf_above_the_undisturbed_layer's_highest_heavy_atom_Å": 2.3, "bader_charge_of_the_bound_molecule_e": 0.0, "binding_energy_eV": {"r²SCAN+rVV10": -0.89, "rev-vdW-DF2": -0.73, "optB88-vdW": -1.06, "spread": "0.33 eV (37%)"}, "vibrations": "estimated", "desorption": {"log10_prefactor_per_second_at_250_C": 19.1, "log10_rate_constant_per_second": {"r²SCAN+rVV10": [9.9, 11.6, 12.8], "rev-vdW-DF2": [11.8, "at once", "at once"], "optB88-vdW": [7.8, 10.0, 11.4], "spread": [4.0, null, null]}}}, "fastest_reaction_by_r²SCAN+rVV10_at_250_C": {"equation": "Hf(NMe₂)₄ → C₈H₂₃HfN₄* + H*, by C–H scission", "doubts": ["Some of these results are doubtful; see the notes after them."], "sort": "scission of one of its C–H bonds", "lengths_at_its_top_Å": {"C–H, parting": 1.57}, "barrier_eV": {"r²SCAN+rVV10": 0.71, "rev-vdW-DF2": 0.8, "optB88-vdW": 0.92, "spread": "0.21 eV (30%)"}, "top_eV": {"r²SCAN+rVV10": -0.18, "rev-vdW-DF2": 0.07, "optB88-vdW": -0.14, "spread": "0.25 eV (139%)"}, "vibrations": "estimated", "log10_prefactor_per_second_at_250_C": 11.3, "notes_on_the_results": {"doubts": ["By r²SCAN+rVV10 at 250 °C its H could return within a second, so its rate holds only if that H is carried off."]}}, "log10_rate_of_the_fastest_reaction_per_site_per_second": {"r²SCAN+rVV10": [-0.6, -1.3, -1.7], "rev-vdW-DF2": [-3.6, -3.7, -3.7], "optB88-vdW": [-1.0, -1.6, -1.9], "spread": [3.0, 2.4, 2.0]}, "other_reactions": [{"equation": "Hf(NMe₂)₄ → Hf(NMe₂)₃* + NMe₂*", "notes_on_the_results": {"doubts": ["At 250 °C its product mostly falls back."]}}]}}, "comparison": {"about": "These are calculated steps on ideal slabs, and no forecast of whether or where a film grows, even where the methods agree. A rule that we built on such steps called 22 of 50 published cases of selective deposition rightly (44%), where always saying “no selectivity” gets 25. What follows comes from the same states as the rates above. The precursor's uptake is how often an empty site gains it for at least a second. Where the bound molecule stays that long, every collision is assumed to count, less any that a calculated saddle before that state turns back. Otherwise it's the collisions times the chance of its likeliest reaction that leaves its central atom there. It has a range where a product can fall back or carry that atom off, or where the whole molecule, if it ignored its neighbours, would fill most sites but leaves within a second, as the further step that uses that state up takes a second or no time. Where r²SCAN+rVV10 has a by-product leave within that second, its calculated exit is the further step, and gives no range. By our own criterion the inhibitor stays where a lone molecule takes the layer's form within 100 s at 100 Pa, and then can't return to the gas within a second. A form that loses an H to a metal, or an acidic one to a bare metallic nitride's N or a metal's adsorbed O (whose hop to the metal is assumed), stays instead unless it's over 0.2 eV uphill in free energy, with that H adsorbed or gone as H₂ at 0.1 Pa, and always where we lack the H's energy. The layer is then taken to be complete, unless heat removes one of its molecules, or takes one over the top of a scission on a metal (other than a β hydrogen's), within a second, which may only thin it, and the precursor then has no rate. Nor has it where a form that wouldn't last crosses such a top, or loses one of two fragments other than H, sooner than it returns to the gas. Otherwise, where no form stays the surface is taken to be clean, though a few molecules may still break there, and where only another form does, whose layer wasn't calculated, the precursor has no rate. A layer is full by our own cut-off on what a further molecule gains, and a missing molecule's site is as it was before the inhibitor came. Further bonds, cross-links and reactions of a molecule's leftover ligands are left out, and only a few sorts of loss were searched. A form that has given off a by-product is assumed not to return, though on a hydroxylated oxide it might, by taking a neighbouring OH's proton.", "the_inhibitor's_fate": {"W(110)": {"note": "These leave out its decomposition, which has no calculated rate.", "r²SCAN+rVV10": ["stays unless it decomposes", "stays unless it decomposes", "stays unless it decomposes"], "rev-vdW-DF2": ["stays unless it decomposes", "stays unless it decomposes", "stays unless it decomposes"], "optB88-vdW": ["stays unless it decomposes", "stays unless it decomposes", "stays unless it decomposes"]}, "HfO₂": {"r²SCAN+rVV10": ["reacts too slowly to stay", "reacts too slowly to stay", "reacts too slowly to stay"], "rev-vdW-DF2": ["reacts too slowly to stay", "reacts too slowly to stay", "reacts too slowly to stay"], "optB88-vdW": ["reacts too slowly to stay", "reacts too slowly to stay", "reacts too slowly to stay"], "HSE06-D3(BJ)": ["reacts too slowly to stay", "reacts too slowly to stay", "reacts too slowly to stay"], "ωB97M-V": ["reacts too slowly to stay", "reacts too slowly to stay", "reacts too slowly to stay"]}}, "log10_of_the_precursor's_uptake_on_W(110)_over_that_on_HfO₂": {"without the inhibitor": {"r²SCAN+rVV10": [0.0, 0.0, 0.0], "rev-vdW-DF2": [0.0, 0.0, 0.2], "optB88-vdW": [0.0, 0.0, 0.0], "spread": [0.0, 0.0, 0.2]}}, "at_250_C": {"the inhibitor": "By r²SCAN+rVV10, on W(110) the inhibitor stays unless it decomposes, and on HfO₂ it reacts too slowly to stay. On W(110) no rate is given for the layer's loss by heat.", "without the inhibitor": "By r²SCAN+rVV10, on W(110) the precursor binds by 4.0 eV and stays, and is assumed to be taken up at every collision, which is an upper limit, as any barrier on its way in is left out. On HfO₂ the precursor is taken up by reacting (O–H* + Hf(NMe₂)₄ → O–Hf(NMe₂)₃* + HNMe₂), at about 10^4 s⁻¹. Its calculated uptake is within tenfold on the two by all 3 methods. It's over 1 s⁻¹ on both by all 3 methods."}}, "run_times": {"about": "Measured hours of all the calculations that this pair draws on, most of which other records share. A card is a GPU.", "programs": ["dft", "dft", "PET-MAD-S 1.6.0", "simple-dftd3 1.7"], "r²SCAN+rVV10": {"core_hours": 981.66}, "rev-vdW-DF2": {"core_hours": 97.94}, "optB88-vdW": {"core_hours": 97.78}, "HSE06-D3(BJ)": {"core_hours": 7.58, "card_hours": 0.09}, "ωB97M-V": {"core_hours": 21.6, "card_hours": 0.2}, "searches, and other runs": {"core_hours": 360.17, "card_hours": 0.24}}}